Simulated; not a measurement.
{"formula": "GaGeO3", "space_group": "P-31m", "property": "point defect", "of": {"defect": "O vacancy"}, "method": {"name": "HSE06 supercell at one k-point, with the atoms held where r²SCAN left them after a search in PBEsol, and corrected for its size", "program": "VASP 6.6.1, with our DFT code for the band gap and the permittivities, and pydefect 0.10.1 for the correction", "known_error": "Seven anion vacancies' levels were 0.5 eV from measured ones on average."}, "notes": ["Charges from +2 to −2 were calculated, in a supercell of 80 atoms whose images lie 9.9 Å apart. There, at one mean-value k-point, away from Γ, VASP relaxed twelve defect structures with PBEsol, and then, with r²SCAN, the best at each charge that the defect held. A relaxation stops, often at its first step in the second functional, once it is predicted to gain under 4 meV more in the first or 8 meV in the second, and that gain is counted. One that runs out of steps may have up to 50 meV left. The size correction (after Kumagai and Oba) uses a static permittivity of 8.2 to 11.0 by axis.", "Only the nearest neighbours are listed, so longer bonds may be left out.", "The remaining notes are on the crystal's structure and ground state.", "The gap in r²SCAN is typically 20 to 30% too narrow, by our tests."], "caution": "Some of these results are doubtful; see the notes after them.", "values": {"host_band_gap_eV": 3.93, "stable_charges": [2, 1, 0], "transition_levels": [{"charges": "+2/+1", "above_valence_band_eV": 1.58, "below_conduction_band_eV": 2.35}, {"charges": "+1/0", "above_valence_band_eV": 1.71, "below_conduction_band_eV": 2.22}]}, "structure": {"cell": {"a": 4.956, "c": 5.845}, "sites": [["Ga", "2c", "1/3", "2/3", 0], ["Ge", "2e", 0, 0, 0.2933], ["O", "6k", 0.3378, 0, 0.1868]], "relaxed_in": "r²SCAN", "starting_structure": "a calculated one from the Alexandria database"}, "ground_state": {"method": "r²SCAN", "program": "our DFT code", "energy_above_hull_meV_per_atom": 44, "magnetic_order": "none"}, "notes_on_the_results": {"notes": ["VASP then ran HSE06 on three of the defect's structures and on the perfect cell, with the atoms held. Those are the states that were stable in r²SCAN or might become so, and the hybrid hasn't tested any other charge. The valence-band top is the perfect cell's highest level, moved by r²SCAN's step from its k-point to the true top, and the gap of 3.9 eV is HSE06's by our DFT code.", "As the Fermi level rises through the gap, the defect's charge goes from +2 to +1, then 0. (+2/+1) lies 1.58 eV above the valence-band top and 2.35 eV below the conduction-band bottom. (+1/0) lies 1.71 eV above the valence-band top and 2.22 eV below the conduction-band bottom. No negative state was found to be stable in the gap.", "Counting from the valence-band top, the study from r²SCAN's energies, in the same gap, has (+2/+1) at 1.40 eV; (+1/0) at 1.64 eV.", "At a charge of 0, its nearest Ge (at first 1.79 Å away) moves about 0.3 Å inwards, and its 2 nearest Ga (at first 1.97 Å away) move about 0.1 Å outwards. At a charge of +1, with one unpaired electron and 41% of the atoms' spin on one Ge, its nearest Ge (at first 1.79 Å away) moves about 0.05 Å inwards, and its 2 nearest Ga (at first 1.97 Å away) move about 0.2 Å outwards. At a charge of +2, one Ge atom nearby moves 1.1 Å away from the site, and then has 3 O at 1.76 to 2.05 Å.", "The charge +1 is stable by only 0.06 eV, which is within this method's error, so it may not be stable at all. HSE06 often makes so wide a gap too narrow, by a few tenths of an eV or, in the widest, by over 2 eV, so levels may lie further from one edge or both than is given, and one just inside the true gap may be missed."]}, "run_times": {"this_property": ["Our DFT code, r²SCAN single point (10 atoms, 81 k-points): 6 s on 4 vCPUs (Intel Xeon Platinum 8259CL).", "Our DFT code, HSE06 single point with band energies (10 atoms, 81 k-points, bands at 2 k-points): 30 s on 16 vCPUs (AMD EPYC).", "Our DFT code, r²SCAN single point with band energies (10 atoms, 180 k-points, bands at 4 k-points): 7 s on 4 vCPUs (AMD EPYC).", "Our DFT code, r²SCAN DFPT Γ-point phonons, permittivity and Born charges with their ground state (10 atoms, 81 k-points, further k-points of its own for the field's response): 43 s on 4 vCPUs (AMD EPYC 9R45).", "pydefect, finite-size charge corrections, 13 runs: 2 to 3 s each on 4 vCPUs (AMD EPYC), summing to 36 s.", "Its runs, timed or not, include those on the perfect crystal, and the semilocal search for the defect's structures."]}}